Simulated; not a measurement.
{"film": "amorphous InGaZnO₄ of low density (5.24 g/cm³)", "defect": "an oxygen vacancy", "method": "Plane-wave PAW DFT in VASP 6.6.1, with the potentials In_d, Ga_d_GW, Zn, O and H, at 450 eV, in a periodic amorphous cell of about 72 metal atoms, made self-consistent at the one k-point (¼, ¼, ¼). Each run begins with a rough one in PBEsol, which in a charged cell gives a BRMIX warning, as it starts from neutral atoms. Every run is a single point at a structure that r²SCAN relaxed in our DFT code, in a cell that a learned potential had quenched. A defect's structure is a minimum from a search about one site. It needn't be the lowest there, nor its charge the stable one. The cell has one defect for about 100 O, and a uniform background cancels any charge. Its O are matched to the perfect film's by the least movement, which also names any vacant site, and a distance from the defect is from the nearest of that site and its H. r²SCAN and LAK are meta-GGAs, and HSE06 is a screened hybrid. A hyperfine coupling, as ESR or ENDOR sees it, is between the cell's one unpaired electron and a nucleus, with the atoms at rest, scalar relativity and no spin–orbit coupling. It has an isotropic (Fermi contact) part and a dipolar one, and its principal values include both. The core's polarisation is included for O, and left out for the metals. The nuclear g-factors are 5.586 for ¹H, −0.758 for ¹⁷O, 1.231 for ¹¹⁵In, 1.344 for ⁶⁹Ga and 0.350 for ⁶⁷Zn, from PySCF's table. An atom's spin is that within its own sphere, so the atoms' spins add up to less than one, and H's small sphere holds only about 37% of a neutral H atom's. The spread is the share of the atoms over which the spin lies, by the participation ratio of their spins' sizes. The pattern's standard deviation is that in field of all the ESR lines together, resolved splittings included, from the couplings of all the cell's In, Ga and H, taken as those isotopes, over all directions, at a g of 2 and in a much greater field. It isn't one line's width, and where one nucleus gives most of it, ESR may see separate lines. In, Ga and Zn count as bonded to O within 2.65, 2.35 and 2.5 Å, and to H within 2.45, 2.2 and 2.25, and H to O within 1.3.", "film's_making": "The film is modelled by 8 cubic, periodic and stoichiometric cells of 168 atoms, with no surface and no hydrogen of their own. A learned potential cooled each from a melt, at 10 K/ps from 1,900 to 700 K, in a swollen box that it then released, which left it less dense, with wider voids. r²SCAN relaxed the cells to zero pressure, though a cube keeps a shear stress of about 1 GPa, and aged them: it put a vacancy (neutral, and +2) or a proton at each O, or a hydride beside each metal atom, relaxed, undid that and relaxed again, and kept any form that was over 0.04 eV lower with no O–O or metal–metal bond. A wider search can still find lower ones. A sputtered or ALD film isn't made so, and its structure may differ.", "known_errors": "Such a form is almost never the stable one, and many sites have none. Of about 2,100, 99% lay over the mean of the two neighbouring charges in HSE06, and a neutral H atom by 1.7 to 3.2 eV. In eight small radicals in r²SCAN, each element's largest principal values were on average within 3% of those of PySCF with all electrons. In another, whose spin lies in a p orbital of O, r²SCAN's isotropic part there was 50% too large, and HSE06's 4%. At a Zn with spin in its d shell, the core's term that is left out can exceed the isotropic coupling. In six defects' cells in r²SCAN, four k-points moved the largest isotropic coupling by at most 3%, though in three the gap closed, so a larger cell, which wasn't tried, might not hold the electron so. LAK's and HSE06's values are at r²SCAN's structure, and would differ at their own. No second code has repeated a film.", "lab_check": "Against the largest principal values at ten nuclei, of interstitial Zn in ZnSe, H in CaF₂, muonium in MgO and the radicals ZnH, GaO and InO, HSE06's median miss was 5%, with eight within 30%, which passes our bars of 15% and three quarters. r²SCAN's was 5%, and LAK's 6%. But the only Ga and In among them, in GaO and InO, were 46 and 68% too small in HSE06, 30 and 44% in r²SCAN, and 10 and 12% in LAK. We found no measured coupling of a vacancy, or in a film.", "series": "Hyperfine couplings: oxygen vacancies in amorphous InGaZnO₄ of low density (5.24 g/cm³)", "cell": {"name": "cell 6, site 143", "atoms_with_no_defect": "In24 Ga24 Zn24 O96", "side_Å": 13.49, "film's_density_g/cm³": 5.24}, "charge": "+1", "metals_about_the_vacant_site_in_the_perfect_film": "InZn3", "atoms_within_4_Å_of_the_defect_or_described_below,_by_their_numbers_in_this_cell,_xyz_in_Å": "the vacant site: 0.00 0.00 0.00; In 2: 0.22 1.86 0.25; Zn 48: -0.68 -1.49 1.56; Zn 52: -2.14 0.33 -0.68; O 107: 2.15 0.88 0.18; Zn 64: 2.23 -0.96 0.46; O 133: -2.27 -1.31 0.44; O 93: 1.16 -1.90 1.64; O 146: -2.01 2.37 -0.14; O 89: -2.33 0.24 -2.56; O 127: 0.41 2.80 2.04; O 99: 0.35 3.41 -1.20; O 126: -1.29 -1.10 3.32; Ga 47: 3.26 1.53 -1.13; O 85: 2.27 1.96 -2.62; O 121: 3.48 -1.88 -0.56; Ga 40: -3.41 -2.72 1.01; Ga 27: -1.42 3.83 -1.33", "electrons": "one more than O²⁻, OH⁻, H⁻ and H₂ need", "spin's_spread": {"r²SCAN": 0.044, "LAK": 0.044, "HSE06": 0.036}, "atom_with_the_most_spin_in_its_sphere": {"r²SCAN": "In 2", "LAK": "In 2", "HSE06": "In 2"}, "nuclei,_which_are_any_H_and_the_atoms_with_the_most_spin_or_contact_density": [{"nucleus": "¹¹⁵In of atom 2", "neighbours": "O at 2.03, 2.12, 2.17 and 2.32 Å; nearest metal Zn at 2.96 Å", "from_the_defect_Å": 1.89, "in_the_perfect_film": "O at 2.01, 2.07, 2.10, 2.21 and 2.51 Å; nearest metal Ga at 2.96 Å", "moved_from_there_Å": 0.19, "spin_in_s,_p_and_d": {"r²SCAN": "0.101 0.067 0.005", "LAK": "0.105 0.071 0.001", "HSE06": "0.121 0.068 0.006"}, "isotropic_coupling_MHz": {"r²SCAN": 3125, "LAK": 3029, "HSE06": 3405}, "principal_values_MHz": {"r²SCAN": [3052, 3056, 3266], "LAK": [2952, 2959, 3177], "HSE06": [3325, 3331, 3559]}}, {"nucleus": "¹⁷O of atom 146", "neighbours_(and_how_many_O_each_metal_has)": "Zn at 1.96 Å (4 O), Ga at 1.97 Å (4 O), Zn at 2.12 Å (3 O), In at 2.32 Å (4 O)", "from_the_defect_Å": 3.11, "in_the_perfect_film": "Ga at 1.85 Å (4 O), Zn at 1.89 Å (4 O), In at 2.21 Å (5 O)", "moved_from_there_Å": 0.45, "spin_in_s,_p_and_d": {"r²SCAN": "0.013 0.077 0.000", "LAK": "0.013 0.078 0.000", "HSE06": "0.014 0.080 0.000"}, "isotropic_coupling_MHz": {"r²SCAN": -121, "LAK": -120, "HSE06": -126}, "principal_values_MHz": {"r²SCAN": [-106, -106, -151], "LAK": [-106, -106, -147], "HSE06": [-109, -110, -158]}}, {"nucleus": "¹⁷O of atom 107", "neighbours_(and_how_many_O_each_metal_has)": "Ga at 1.84 Å (4 O), Zn at 1.86 Å (3 O), In at 2.17 Å (4 O)", "from_the_defect_Å": 2.33, "in_the_perfect_film": "Ga at 1.85 Å (4 O), Zn at 1.94 Å (4 O), Zn at 2.10 Å (4 O), In at 2.51 Å (5 O)", "moved_from_there_Å": 0.59, "spin_in_s,_p_and_d": {"r²SCAN": "0.009 0.049 0.000", "LAK": "0.009 0.053 0.000", "HSE06": "0.010 0.049 0.000"}, "isotropic_coupling_MHz": {"r²SCAN": -82, "LAK": -82, "HSE06": -86}, "principal_values_MHz": {"r²SCAN": [-72, -72, -101], "LAK": [-73, -73, -101], "HSE06": [-76, -76, -105]}}, {"nucleus": "⁶⁷Zn of atom 52", "neighbours": "O at 1.90, 1.99 and 2.12 Å; nearest metal In at 2.96 Å", "from_the_defect_Å": 2.27, "in_the_perfect_film": "O at 1.87, 1.92 and 1.94 Å; nearest metal Zn at 2.89 Å", "moved_from_there_Å": 0.91, "spin_in_s,_p_and_d": {"r²SCAN": "0.022 0.015 0.012", "LAK": "0.019 0.014 0.013", "HSE06": "0.023 0.016 0.011"}, "isotropic_coupling_MHz": {"r²SCAN": 99, "LAK": 86, "HSE06": 98}, "principal_values_MHz": {"r²SCAN": [93, 95, 107], "LAK": [80, 82, 95], "HSE06": [93, 95, 107]}}, {"nucleus": "⁶⁹Ga of atom 40", "neighbours": "O at 1.84, 1.84, 1.90 and 1.92 Å; nearest metal Zn at 3.02 Å", "from_the_defect_Å": 4.48, "in_the_perfect_film": "O at 1.83, 1.83, 1.85 and 1.92 Å; nearest metal Zn at 3.02 Å", "moved_from_there_Å": 0.15, "spin_in_s,_p_and_d": {"r²SCAN": "0.006 0.005 0.000", "LAK": "0.006 0.005 0.001", "HSE06": "0.005 0.005 0.000"}, "isotropic_coupling_MHz": {"r²SCAN": 121, "LAK": 112, "HSE06": 103}, "principal_values_MHz": {"r²SCAN": [117, 117, 128], "LAK": [108, 108, 119], "HSE06": [99, 99, 109]}}, {"nucleus": "⁶⁹Ga of atom 27", "neighbours": "O at 1.82, 1.83, 1.87 and 1.97 Å; nearest metal Ga at 2.98 Å", "from_the_defect_Å": 4.3, "in_the_perfect_film": "O at 1.84, 1.85, 1.86 and 1.86 Å; nearest metal In at 2.96 Å", "moved_from_there_Å": 0.14, "spin_in_s,_p_and_d": {"r²SCAN": "0.003 0.001 0.001", "LAK": "0.002 0.001 0.001", "HSE06": "0.003 0.001 0.001"}, "isotropic_coupling_MHz": {"r²SCAN": 56.9, "LAK": 48.0, "HSE06": 48.4}, "principal_values_MHz": {"r²SCAN": [54.5, 55.6, 60.5], "LAK": [45.6, 46.5, 51.8], "HSE06": [46.2, 47.3, 51.7]}}], "ESR_pattern's_standard_deviation_mT": {"whole": {"r²SCAN": 320.9, "LAK": 311.1, "HSE06": 349.6}, "without_the_nucleus_that_adds_most": {"r²SCAN": 10.3, "LAK": 8.6, "HSE06": 7.6}}, "run_times": ["r²SCAN single point with spin, and hyperfine couplings, in VASP (167 atoms): 3,244 s on 16 vCPUs (AMD EPYC).", "LAK single point with spin, and hyperfine couplings, in VASP (167 atoms): 2,759 s on 16 vCPUs (AMD EPYC).", "HSE06 single point with spin, and hyperfine couplings, in VASP (167 atoms): 3,308 s on 32 vCPUs (Intel Xeon)."]}